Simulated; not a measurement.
{"series": "O as an interstitial at the grain boundaries of Al3Sc (L12)", "what_changes": "the boundary", "about": "These values are gathered from the members' own records, and the series may have further members that aren't given here. A pair of members is compared in the methods that have both. The methods disagree on it if two put it in opposite orders, each by more than any stated margin, and it's otherwise too close to tell if one is within that margin. Signs are counted likewise. A percentage is null where the mean size is within the margin. Agreement between methods doesn't show that they're right.", "quantities": [{"quantity": "segregation energy, in eV: the guest's lowest form at the boundary less its lowest in the bulk, so negative where it's bound", "methods_and_checks": ["r²SCAN relaxations, from a learned potential's search, with the other methods as single points on those structures, scaled to their own lattices. They're at 0 K, with one guest in a small periodic cell. A guest is kept to its named sort of site, in the bulk too, though it may prefer another. In our tests on 6 cases in conducting compounds, twice the area moved the lowest segregation energy by 0.03 eV on average (3% of the mean size, and at most 0.05 eV), and the change in the work of separation by 0.02 eV on average (2% of the mean size, and at most 0.03 eV). Harder searches on other potentials found a form over 0.05 eV lower, in the bulk or at the boundary, in 1 of 20 random cases, and on the faces in 1 of 20. The wider cells were of NiAl, RuAl and TiN, the searches were in those, ZrN and TaN, and neither had a silicide or an antisite. An added guest in a conducting compound has many forms. Too few measurements could be compared to pass or fail our segregation energies in conducting compounds. Against the only one, a loosely measured free energy in NiAl, r²SCAN bound the guest too strongly, by 438% of the measured size."], "members": [{"member": "Σ11 (113)[1-10] symmetric tilt boundary", "r²SCAN": -1.13, "PBEsol": -1.04, "RPBE": -0.98}, {"member": "Σ5 (210)[001] symmetric tilt boundary", "r²SCAN": -0.72, "PBEsol": -0.69, "RPBE": -0.65}, {"member": "Σ3 (112)[1-10] symmetric tilt boundary", "r²SCAN": -1.22, "PBEsol": -1.11, "RPBE": -1.03}, {"member": "Σ5 (310)[001] symmetric tilt boundary", "r²SCAN": -0.92, "PBEsol": -0.84, "RPBE": -0.8}], "agreement": {"margin": 0.05, "all methods": {"on_each_member's_sign": {"agree": 4, "disagree": 0}, "on_each_pair's_order": {"agree": 5, "disagree": 0, "too_close_to_tell": 1}}, "PBEsol against r²SCAN": {"on_each_member's_sign": {"agree": 4, "disagree": 0}, "on_each_pair's_order": {"agree": 6, "disagree": 0}, "mean_difference": 0.0775, "mean_absolute_difference_as_percent_of_the_mean_size": 7.8, "mean_absolute_difference_in_changes_between_members_as_percent_of_their_mean_size": 14.6}, "RPBE against r²SCAN": {"on_each_member's_sign": {"agree": 4, "disagree": 0}, "on_each_pair's_order": {"agree": 5, "disagree": 0, "too_close_to_tell": 1}, "mean_difference": 0.132, "mean_absolute_difference_as_percent_of_the_mean_size": 13.3, "mean_absolute_difference_in_changes_between_members_as_percent_of_their_mean_size": 22.8}}}, {"quantity": "change in the ideal work of separation, in eV for each guest, when the boundary is parted into two free faces, with the guest in its lowest form on or just under either face", "methods_and_checks": ["r²SCAN relaxations, from a learned potential's search, with the other methods as single points on those structures, scaled to their own lattices. They're at 0 K, with one guest in a small periodic cell. A guest is kept to its named sort of site, in the bulk too, though it may prefer another. In our tests on 6 cases in conducting compounds, twice the area moved the lowest segregation energy by 0.03 eV on average (3% of the mean size, and at most 0.05 eV), and the change in the work of separation by 0.02 eV on average (2% of the mean size, and at most 0.03 eV). Harder searches on other potentials found a form over 0.05 eV lower, in the bulk or at the boundary, in 1 of 20 random cases, and on the faces in 1 of 20. The wider cells were of NiAl, RuAl and TiN, the searches were in those, ZrN and TaN, and neither had a silicide or an antisite. An added guest in a conducting compound has many forms. Too few measurements could be compared to pass or fail our changes to cohesion in conducting compounds. r²SCAN had the right sign for 0 of 2 guests that mechanical tests find to strengthen NiAl's boundaries, or for 2 of 2 with the guest left where the cut finds it. No other compound was checked."], "members": [{"member": "Σ11 (113)[1-10] symmetric tilt boundary", "r²SCAN": -0.36, "PBEsol": -0.4, "RPBE": -0.48}, {"member": "Σ5 (210)[001] symmetric tilt boundary", "r²SCAN": -0.92, "PBEsol": -0.89, "RPBE": -1.02}, {"member": "Σ3 (112)[1-10] symmetric tilt boundary", "note": "In r²SCAN, on the faces, the cell without the guest is magnetic, which may be an artefact. ", "r²SCAN": -1.25, "PBEsol": -1.23, "RPBE": -1.35}, {"member": "Σ5 (310)[001] symmetric tilt boundary", "r²SCAN": -1.02, "PBEsol": -1.07, "RPBE": -1.13}], "agreement": {"margin": 0.05, "all methods": {"on_each_member's_sign": {"agree": 4, "disagree": 0}, "on_each_pair's_order": {"agree": 6, "disagree": 0}}, "PBEsol against r²SCAN": {"on_each_member's_sign": {"agree": 4, "disagree": 0}, "on_each_pair's_order": {"agree": 6, "disagree": 0}, "mean_difference": -0.01, "mean_absolute_difference_as_percent_of_the_mean_size": 3.9, "mean_absolute_difference_in_changes_between_members_as_percent_of_their_mean_size": 10.8}, "RPBE against r²SCAN": {"on_each_member's_sign": {"agree": 4, "disagree": 0}, "on_each_pair's_order": {"agree": 6, "disagree": 0}, "mean_difference": -0.107, "mean_absolute_difference_as_percent_of_the_mean_size": 12.1, "mean_absolute_difference_in_changes_between_members_as_percent_of_their_mean_size": 2.5}}}]}